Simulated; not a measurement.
{"formula": "Ca2SiS4", "space_group": "P2_1/m", "property": "Bader charges", "method": {"name": "r²SCAN, with Bader's analysis of the density", "program": "our DFT code", "known_error": "In our tests on over 100 crystals, our DFT code's and VASP's mean charges of an element differed by 0.01 e in the median, and by about 0.3 e at most, in perchlorates, where our DFT code's match a calculation with all the electrons."}, "notes": ["A Bader charge is not an oxidation state: in a salt it's usually smaller, and in an alloy it also counts how the atoms share the space.", "Our own script averages the atoms' charges, and gives any maximum of the density on a bond between two like atoms of a non-metal or metalloid to those atoms.", "The remaining notes are on the crystal's structure and ground state.", "The gap in r²SCAN is typically 20 to 30% too narrow, by our tests."], "caution": "The crystal's structure or ground state is in some doubt; see the notes after the results.", "values": {"mean_charges_e": {"Ca": 1.56, "Si": 2.72, "S": -1.46}, "mean_basin_volumes_Å3": {"Ca": 13.8, "Si": 5.3, "S": 30.8}}, "structure": {"cell": {"a": 6.439, "b": 6.598, "c": 7.707, "beta": 107.58}, "sites": [["Ca", "2e", 0.2193, 0.25, 0.0523], ["Ca", "2e", 0.2545, 0.25, 0.5642], ["Si", "2e", 0.7631, 0.25, 0.1949], ["S", "2e", 0.5711, 0.25, 0.3737], ["S", "2e", 0.5851, 0.25, 0.917], ["S", "4f", 0.0145, 0.5029, 0.7451]], "relaxed_in": "r²SCAN", "starting_structure": "a calculated one from the Alexandria database"}, "ground_state": {"method": "r²SCAN", "program": "our DFT code", "energy_above_hull_meV_per_atom": 49, "magnetic_order": "none"}, "notes_on_the_results": {"notes": ["The remaining notes are on the crystal's structure and ground state.", "The crystal lies 49 meV per atom above another structure of this formula, one from the Materials Project in space group Pnma."]}, "run_times": {"this_property": ["Our DFT code, r²SCAN single point with Bader charges (14 atoms, 120 k-points): 31 s on 4 vCPUs (Intel Xeon)."]}}